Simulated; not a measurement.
{"series": "surface segregation, as the face changes (dopant: In; crystal: Si; cover: H)", "what_changes": "the face", "about": "These values are gathered from the members' own records, and the series may have further members that aren't given here. A pair of members is compared in the methods that have both. The methods disagree on it if two put it in opposite orders, each by more than any stated margin, and it's otherwise too close to tell if one is within that margin. Signs are counted likewise. A percentage is null where the mean size is within the margin. Agreement between methods doesn't show that they're right.", "quantities": [{"quantity": "the segregation energy from a deep layer to the lowest site in the outermost layer of the atoms that it replaces, with any cover left in place, in eV", "methods_and_checks": ["Plane-wave PAW DFT on slabs in VASP 6.6.1, with no zero-point terms. The structures were relaxed with r²SCAN+rVV10, and any other method is a single point on those. This sort of step missed our check against measurements. Against 6 measured segregation enthalpies on Si(001) and Ge(001), r²SCAN+rVV10 was off by 0.29 eV on average (53% of their mean size), and too low in 4. On the same structures the error was 0.30 eV (53%) in HSE06-D3(BJ), 0.26 eV (47%) in rev-vdW-DF2, 0.28 eV (51%) in RPBE. Of 9 differences over 0.3 eV between those cases, r²SCAN+rVV10 had the right sign in 8, and was off by 0.39 eV (72%) on average. The references are all one laboratory's, from growth that may not have reached equilibrium, and no compound was checked. These checks, and any counts of repeated searches, are from calculations in our DFT code, another code. On our DFT code's structures for 81 cases, VASP's barriers and energies differed from that code's by a mean 0.016 eV in r²SCAN+rVV10 (1.4% of their mean size), by 0.009 eV or less in HSE06-D3(BJ) and RPBE (under 1%), and by 0.031 eV in rev-vdW-DF2 (3%). In the 38 quickest of 64 cases that were repeated whole, r²SCAN+rVV10's values differed by a median 0.013 eV (1%). But three of those searches ended with another path or site, and had values up to fourfold, or 1.5 eV, apart. RPBE has no dispersion term, so can put a state that dispersion binds, as it does a large adsorbed molecule, far too high. The methods' agreement is therefore also counted without it. "], "members": [{"member": "(001)-2×1", "r²SCAN+rVV10": -0.28, "HSE06-D3(BJ)": -0.24, "rev-vdW-DF2": -0.35, "RPBE": -0.43}, {"member": "(110)", "r²SCAN+rVV10": 0.14, "HSE06-D3(BJ)": 0.13, "rev-vdW-DF2": 0.09, "RPBE": 0.09}], "agreement": {"margin": 0.03, "all methods but RPBE": {"on_each_member's_sign": {"agree": 2, "disagree": 0}, "on_each_pair's_order": {"agree": 1, "disagree": 0}}, "all methods": {"on_each_member's_sign": {"agree": 2, "disagree": 0}, "on_each_pair's_order": {"agree": 1, "disagree": 0}}, "HSE06-D3(BJ) against r²SCAN+rVV10": {"on_each_member's_sign": {"agree": 2, "disagree": 0}, "on_each_pair's_order": {"agree": 1, "disagree": 0}, "mean_difference": 0.015, "mean_absolute_difference_as_percent_of_the_mean_size": 11.9, "mean_absolute_difference_in_changes_between_members_as_percent_of_their_mean_size": 11.9}, "rev-vdW-DF2 against r²SCAN+rVV10": {"on_each_member's_sign": {"agree": 2, "disagree": 0}, "on_each_pair's_order": {"agree": 1, "disagree": 0}, "mean_difference": -0.06, "mean_absolute_difference_as_percent_of_the_mean_size": 28.6, "mean_absolute_difference_in_changes_between_members_as_percent_of_their_mean_size": 4.8}, "RPBE against r²SCAN+rVV10": {"on_each_member's_sign": {"agree": 2, "disagree": 0}, "on_each_pair's_order": {"agree": 1, "disagree": 0}, "mean_difference": -0.1, "mean_absolute_difference_as_percent_of_the_mean_size": 47.6, "mean_absolute_difference_in_changes_between_members_as_percent_of_their_mean_size": 23.8}}}, {"quantity": "the segregation energy from a deep layer to the lowest site in the second outermost layer of the atoms that it replaces, with any cover left in place, in eV", "methods_and_checks": ["Plane-wave PAW DFT on slabs in VASP 6.6.1, with no zero-point terms. The structures were relaxed with r²SCAN+rVV10, and any other method is a single point on those. This sort of step missed our check against measurements. Against 6 measured segregation enthalpies on Si(001) and Ge(001), r²SCAN+rVV10 was off by 0.29 eV on average (53% of their mean size), and too low in 4. On the same structures the error was 0.30 eV (53%) in HSE06-D3(BJ), 0.26 eV (47%) in rev-vdW-DF2, 0.28 eV (51%) in RPBE. Of 9 differences over 0.3 eV between those cases, r²SCAN+rVV10 had the right sign in 8, and was off by 0.39 eV (72%) on average. The references are all one laboratory's, from growth that may not have reached equilibrium, and no compound was checked. These checks, and any counts of repeated searches, are from calculations in our DFT code, another code. On our DFT code's structures for 81 cases, VASP's barriers and energies differed from that code's by a mean 0.016 eV in r²SCAN+rVV10 (1.4% of their mean size), by 0.009 eV or less in HSE06-D3(BJ) and RPBE (under 1%), and by 0.031 eV in rev-vdW-DF2 (3%). In the 38 quickest of 64 cases that were repeated whole, r²SCAN+rVV10's values differed by a median 0.013 eV (1%). But three of those searches ended with another path or site, and had values up to fourfold, or 1.5 eV, apart. RPBE has no dispersion term, so can put a state that dispersion binds, as it does a large adsorbed molecule, far too high. The methods' agreement is therefore also counted without it. "], "members": [{"member": "(001)-2×1", "r²SCAN+rVV10": -0.2, "HSE06-D3(BJ)": -0.2, "rev-vdW-DF2": -0.22, "RPBE": -0.27}, {"member": "(110)", "r²SCAN+rVV10": -0.11, "HSE06-D3(BJ)": -0.12, "rev-vdW-DF2": -0.12, "RPBE": -0.12}], "agreement": {"margin": 0.03, "all methods but RPBE": {"on_each_member's_sign": {"agree": 2, "disagree": 0}, "on_each_pair's_order": {"agree": 1, "disagree": 0}}, "all methods": {"on_each_member's_sign": {"agree": 2, "disagree": 0}, "on_each_pair's_order": {"agree": 1, "disagree": 0}}, "HSE06-D3(BJ) against r²SCAN+rVV10": {"on_each_member's_sign": {"agree": 2, "disagree": 0}, "on_each_pair's_order": {"agree": 1, "disagree": 0}, "mean_difference": -0.005, "mean_absolute_difference_as_percent_of_the_mean_size": 3.2, "mean_absolute_difference_in_changes_between_members_as_percent_of_their_mean_size": 11.1}, "rev-vdW-DF2 against r²SCAN+rVV10": {"on_each_member's_sign": {"agree": 2, "disagree": 0}, "on_each_pair's_order": {"agree": 1, "disagree": 0}, "mean_difference": -0.015, "mean_absolute_difference_as_percent_of_the_mean_size": 9.7, "mean_absolute_difference_in_changes_between_members_as_percent_of_their_mean_size": 11.1}, "RPBE against r²SCAN+rVV10": {"on_each_member's_sign": {"agree": 2, "disagree": 0}, "on_each_pair's_order": {"agree": 1, "disagree": 0}, "mean_difference": -0.04, "mean_absolute_difference_as_percent_of_the_mean_size": 25.8, "mean_absolute_difference_in_changes_between_members_as_percent_of_their_mean_size": 66.7}}}, {"quantity": "the segregation energy from a deep layer to a bare top site, whose covering atom goes to the gas as half a molecule, in eV", "methods_and_checks": ["Plane-wave PAW DFT on slabs in VASP 6.6.1, with no zero-point terms. The structures were relaxed with r²SCAN+rVV10, and any other method is a single point on those. This sort of step missed our check against measurements. Against 6 measured segregation enthalpies on Si(001) and Ge(001), r²SCAN+rVV10 was off by 0.29 eV on average (53% of their mean size), and too low in 4. On the same structures the error was 0.30 eV (53%) in HSE06-D3(BJ), 0.26 eV (47%) in rev-vdW-DF2, 0.28 eV (51%) in RPBE. Of 9 differences over 0.3 eV between those cases, r²SCAN+rVV10 had the right sign in 8, and was off by 0.39 eV (72%) on average. The references are all one laboratory's, from growth that may not have reached equilibrium, and no compound was checked. These checks, and any counts of repeated searches, are from calculations in our DFT code, another code. On our DFT code's structures for 81 cases, VASP's barriers and energies differed from that code's by a mean 0.016 eV in r²SCAN+rVV10 (1.4% of their mean size), by 0.009 eV or less in HSE06-D3(BJ) and RPBE (under 1%), and by 0.031 eV in rev-vdW-DF2 (3%). In the 38 quickest of 64 cases that were repeated whole, r²SCAN+rVV10's values differed by a median 0.013 eV (1%). But three of those searches ended with another path or site, and had values up to fourfold, or 1.5 eV, apart. RPBE has no dispersion term, so can put a state that dispersion binds, as it does a large adsorbed molecule, far too high. The methods' agreement is therefore also counted without it. "], "members": [{"member": "(001)-2×1", "r²SCAN+rVV10": -0.63, "HSE06-D3(BJ)": -0.74, "rev-vdW-DF2": -0.66, "RPBE": -0.78}, {"member": "(110)", "r²SCAN+rVV10": -0.45, "HSE06-D3(BJ)": -0.67, "rev-vdW-DF2": -0.43, "RPBE": -0.53}], "agreement": {"margin": 0.03, "all methods but RPBE": {"on_each_member's_sign": {"agree": 2, "disagree": 0}, "on_each_pair's_order": {"agree": 1, "disagree": 0}}, "all methods": {"on_each_member's_sign": {"agree": 2, "disagree": 0}, "on_each_pair's_order": {"agree": 1, "disagree": 0}}, "HSE06-D3(BJ) against r²SCAN+rVV10": {"on_each_member's_sign": {"agree": 2, "disagree": 0}, "on_each_pair's_order": {"agree": 1, "disagree": 0}, "mean_difference": -0.165, "mean_absolute_difference_as_percent_of_the_mean_size": 30.6, "mean_absolute_difference_in_changes_between_members_as_percent_of_their_mean_size": 61.1}, "rev-vdW-DF2 against r²SCAN+rVV10": {"on_each_member's_sign": {"agree": 2, "disagree": 0}, "on_each_pair's_order": {"agree": 1, "disagree": 0}, "mean_difference": -0.005, "mean_absolute_difference_as_percent_of_the_mean_size": 4.6, "mean_absolute_difference_in_changes_between_members_as_percent_of_their_mean_size": 27.8}, "RPBE against r²SCAN+rVV10": {"on_each_member's_sign": {"agree": 2, "disagree": 0}, "on_each_pair's_order": {"agree": 1, "disagree": 0}, "mean_difference": -0.115, "mean_absolute_difference_as_percent_of_the_mean_size": 21.3, "mean_absolute_difference_in_changes_between_members_as_percent_of_their_mean_size": 38.9}}}]}